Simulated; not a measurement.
{"formula": "Sc2O3", "space_group": "Ia-3", "property": "point defect", "of": {"defect": "C on O's site"}, "method": {"name": "HSE06 supercell at one k-point, with the atoms relaxed from where r²SCAN left them after a search in PBEsol, and corrected for its size, with r²SCAN's changes of energy in a larger supercell of 160 atoms", "program": "VASP 6.6.1, with our DFT code for the band gap and the permittivities, and pydefect 0.10.1 for the correction", "known_error": "Only two deep acceptors' levels were checked, which were 0.06 and 0.13 eV deeper than measured; those tests had no larger supercell and no relaxation in the hybrid."}, "notes": ["The remaining notes are on the crystal's structure and ground state.", "The gap in r²SCAN is typically 20 to 30% too narrow, by our tests."], "caution": "Some of these results are doubtful; see the notes after them.", "structure": {"cell": {"a": 9.836}, "sites": [["Sc", "8a", 0, 0, 0], ["Sc", "24d", 0.2859, 0, 0.25], ["O", "48e", 0.0955, 0.1415, 0.6312]], "relaxed_in": "r²SCAN", "starting_structure": "a measured one from the Crystallography Open Database"}, "values": {"host_band_gap_eV": 5.72, "stable_charges": null, "transition_levels": [{"charges": "+4/+3", "above_valence_band_eV": 2.67, "below_conduction_band_eV": 3.05}, {"charges": "+3/+2", "above_valence_band_eV": 2.76, "below_conduction_band_eV": 2.96}, {"charges": "+2/+1", "above_valence_band_eV": 2.99, "below_conduction_band_eV": 2.73}, {"charges": "+1/-1", "above_valence_band_eV": null, "below_conduction_band_eV": null}, {"charges": "-1/-2", "above_valence_band_eV": 3.91, "below_conduction_band_eV": 1.81}], "capture_of_a_carrier": {"charge_before": 3, "captures": "electron", "zero_phonon_line_eV": 2.96, "relaxation_energy_eV": 1.98, "mean_phonon_energy_meV": null, "huang_rhys_factor": null, "classical_barrier_to_nonradiative_capture_eV": null, "emission_peak_if_radiative_eV": 0.98, "emission_width_at_300_K_eV": 0.81}}, "ground_state": {"method": "r²SCAN", "program": "our DFT code", "energy_above_hull_meV_per_atom": 0, "magnetic_order": "none"}, "notes_on_the_results": {"notes": ["Charges from +4 to −2 were calculated, in a supercell of 80 atoms whose images lie 9.8 Å apart. There, at one mean-value k-point, away from Γ, VASP relaxed 55 defect structures with PBEsol, and then, with r²SCAN, the best at each charge that the defect held. A relaxation stops, often at its first step in the second functional, once it is predicted to gain under 4 meV more in the first or 8 meV in the second, and that gain is counted. One that runs out of steps may have up to 50 meV left. The size correction (after Kumagai and Oba) uses a static permittivity of 15.6.", "VASP then relaxed the perfect cell and seven of the defect's structures in HSE06, on the same lattice. The perfect cell's atoms moved by up to 0.01 Å, which gained 0.01 eV, and the defect's structures were given the same moves beforehand. The valence-band top is the perfect cell's highest level, moved by r²SCAN's step from its k-point to the true top. The gap of 5.72 eV is HSE06's by our DFT code on r²SCAN's structure, plus the 0.02 eV by which relaxing widened it at the cell's k-point.", "The study in r²SCAN has these doubts. The closed shell at a charge of 0 came out unstable beside a stable open one, from whose structure it wasn't started. So a lower form or spin of it may have been missed, and its energy and levels aren't settled. That charge may be the lowest in mid-gap, so the energy there isn't settled. The hybrid started only from its structures, so a level beside a charge of 0 isn't settled here either.", "With r²SCAN, VASP also relaxed the states that are stable or nearly so in a larger supercell, of 160 atoms whose images lie 13.9 Å apart, and corrected them likewise. That changed their energies by +0.11 eV at +4, +0.07 eV at +3, +0.05 eV at +2, −0.03 eV at +1, −0.04 eV at 0, +0.01 eV at −1 and +0.05 eV at −2. HSE06 wasn't run in that cell, and its energies at those charges are given the same changes.", "As the Fermi level rises through the gap, the defect's charge seems to go from +4 to +3, then +2, then +1, then −1, then −2. (+4/+3) lies 2.67 eV above the valence-band top and 3.05 eV below the conduction-band bottom. (+3/+2) lies 2.76 eV above the valence-band top and 2.96 eV below the conduction-band bottom. (+2/+1) lies 2.99 eV above the valence-band top and 2.73 eV below the conduction-band bottom. (+1/−1) isn't settled, and came out 3.29 eV above the valence-band top and 2.43 eV below the conduction-band bottom. It takes more than one electron at once (negative U), and there the charge 0 lies 0.26 eV higher. (−1/−2) lies 3.91 eV above the valence-band top and 1.81 eV below the conduction-band bottom.", "Counting from the valence-band top, the study from r²SCAN's energies, in HSE06's gap of 5.70 eV on r²SCAN's structure, has (+4/+3) at 2.45 eV; (+3/+2) at 2.52 eV; (+2/+1) at 2.87 eV; (+1/−1) at 3.10 eV; (−1/−2) at 3.81 eV. Not all of that study's levels are settled.", "At a charge of −2, it has 4 Sc at 2.04 to 2.12 Å, where O had 4 Sc at 2.08 to 2.16 Å. At a charge of −1, with one unpaired electron and 57% of the atoms' spin on one C, it has 4 Sc at 2.11 to 2.18 Å, where O had 4 Sc at 2.08 to 2.16 Å. At a charge of +1, with one unpaired electron and 53% of the atoms' spin on one C, it has 1 O at 1.43 Å and 2 Sc at 2.14 to 2.31 Å, where O had 4 Sc at 2.08 to 2.16 Å (of which 2 Sc are now 2.34 to 3.00 Å away), and lies 0.8 Å off the site. At a charge of +2, with two unpaired electrons and 53% of the atoms' spin on one C, it has 1 O at 1.34 Å and 1 Sc at 2.22 Å, where O had 4 Sc at 2.08 to 2.16 Å (of which 3 Sc are now 2.42 to 3.20 Å away), and lies 0.9 Å off the site. At a charge of +3, with one unpaired electron and 60% of the atoms' spin on one C, it has 2 O at 1.41 Å, where O had 4 Sc at 2.08 to 2.16 Å (of which 4 Sc are now 2.37 to 4.33 Å away), and lies 2.0 Å off the site.", "The defect's own relaxation in HSE06 gained 0.03 eV at +4, 0.01 eV at +3, 0.01 eV at +2, 0.01 eV at +1, 0.01 eV at 0, 0.00 eV at −1 and 0.01 eV at −2.", "At a charge of +3 the defect can capture an electron from the conduction-band bottom, which frees 2.96 eV. The atoms then rearrange, by 9.1 amu^½ Å in mass-weighted distance, and give 1.98 eV to phonons, so the emission peaks at 0.98 eV. Of that relaxation, 0.30 eV is the correction for the cell's size, mostly for the ions' polarisation beyond it. The motion and its forces are only those within the cell. An atom moves by 1.5 Å or more, so that distance is too long if a like site lies nearer. By the forces that set off that motion, the phonons' mean energy is 37 meV, and so the Huang–Rhys factor is 54. That makes the band 0.63 eV wide at half its height in the cold, and 0.81 eV at 300 K. The two states' parabolas cross 0.12 eV up, which is the classical barrier to capture without light. Any error in HSE06's gap passes into these energies. One pair of parabolas doesn't describe so long a move, so the phonons' energy, the Huang–Rhys factor and the barrier can't be trusted. In our one test, HSE06 put the emission of C in GaN 0.6 eV too low.", "No charge more positive than +4 was calculated, though it may reach one, so a level may be missing. Each charge's spin was chosen in PBEsol, at a k-point that splits degenerate levels, so a higher one may be the true one. At a charge of +3 it has moved so far that it is really an interstitial beside a vacancy. Only the nearest neighbours are listed, so longer bonds may be left out.", "The charges +3 and +2 are stable by 0.12 eV at most, which is within this method's error, so they may not all be stable. HSE06 often makes so wide a gap too narrow, by a few tenths of an eV or, in the widest, by over 2 eV, so levels may lie further from one edge or both than is given, and one just inside the true gap may be missed.", "The remaining notes are on the crystal's structure and ground state.", "Only estimates put some other structures of this formula higher, so one may still be lower. They rest partly on a stored DFT result in ABINIT's r²SCAN, shifted by a fit to the scale of our DFT code's r²SCAN, and partly on a structure that a learned potential relaxed, and DFT didn't."]}, "run_times": {"this_property": ["Our DFT code, r²SCAN single point (40 atoms, 3×3×3 k-mesh): 9 s on 4 vCPUs (AMD EPYC).", "Our DFT code, HSE06 single point with band energies (40 atoms, 3×3×3 k-mesh, bands at 3 k-points): 2.1 min on 16 vCPUs (AMD EPYC).", "Our DFT code, r²SCAN single point with band energies (40 atoms, 4×4×4 k-mesh, bands at 4 k-points): 6 s on 16 vCPUs (AMD EPYC).", "Our DFT code, r²SCAN DFPT Γ-point phonons, permittivity and Born charges with their ground state (40 atoms, 3×3×3 k-mesh, further k-points of its own for the field's response): 77 s on 16 vCPUs (AMD EPYC).", "pydefect, finite-size charge corrections, 61 runs: 1 to 4 s each on 4 vCPUs, summing to 2.4 min.", "Its runs, timed or not, include those on the perfect crystal, and the semilocal search for the defect's structures."]}}